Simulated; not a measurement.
{"formula": "Tl2AgNbS4", "space_group": "Fddd", "property": "spin–orbit splittings at the band edges", "method": {"name": "r²SCAN with spin–orbit coupling", "program": "dft", "known_error": "In our tests on 11 semiconductors with no atom heavier than tellurium, r²SCAN's split-off energies were typically 5% under the measured ones (in Carrier and Wei, arXiv:cond-mat/0403409), while its gaps are usually too narrow, and its spin splittings have had only one test against measurement (Sakano et al., arXiv:1205.3005)."}, "notes": ["The bands, and so the gap, were made self-consistent with spin–orbit coupling, with no atom moved.", "The crystal has an inversion, which with time reversal keeps every level twofold, so no band's spins are split.", "Coordinates of k are in the reciprocal axes of the conventional cell.", "The remaining notes are on the crystal's structure and ground state.", "r²SCAN+rVV10 puts Cu's and Ag's filled d levels too high, so such a compound's gap is typically 0.6 to 1.1 eV too narrow, and can close."], "values": {"r²SCAN_gap_without_the_coupling_eV": 2.08, "r²SCAN_gap_with_the_coupling_eV": 2.02, "valence_top_at": "near k = (0.29, 0, 0.04)", "conduction_bottom_at": "near k = (0.2, 0.01, 0.01)", "valence_spin_splitting_meV": 0, "valence_spin_splitting_coefficient_α_eV_Å": 0, "conduction_spin_splitting_meV": 0, "conduction_spin_splitting_coefficient_α_eV_Å": 0}, "structure": {"origin_choice": 2, "cell": {"a": 5.909, "b": 13.043, "c": 22.056}, "sites": [["Tl", "16g", 0.125, 0.125, 0.4464], ["Ag", "8a", 0.125, 0.125, 0.125], ["Nb", "8b", 0.125, 0.125, 0.625], ["S", "32h", 0.0884, 0.2715, 0.9363]], "relaxed_in": "r²SCAN+rVV10", "starting_structure": "a calculated one, made by putting other elements into a structure from the Materials Project or the Crystallography Open Database and relaxing it with the learned potential PET-OMat"}, "ground_state": {"method": "r²SCAN+rVV10", "program": "dft", "energy_above_hull_meV_per_atom": 11, "magnetic_order": "none"}, "notes_on_the_results": {"notes": ["Without the coupling, neither edge is a threefold level that lies clear of the other bands, so no split-off energy is given.", "The remaining notes are on the crystal's structure and ground state.", "The crystal lies 11 meV per atom above another structure of this formula, one built by analogy with a form of Tl₂AgTaS₄, in space group P2_1/c."]}, "run_times": {"this_property": ["r²SCAN single point (16 atoms, 20 k-points): 8 s on 4 vCPUs (AMD EPYC).", "r²SCAN single point (16 atoms, 120 k-points): 11 s on 16 vCPUs (AMD EPYC).", "r²SCAN single point with band energies, 3 runs (16 atoms, 20 k-points): from 8 s (bands at 15 k-points) to 34 s (bands at 42 k-points) on 4 vCPUs, summing to 52 s.", "r²SCAN+SOC single point with band energies (16 atoms, 20 k-points, with a search for the band edges over many further k-points): 31 s on 16 vCPUs (Intel Xeon).", "Together these used 15 vCPU-minutes."]}}